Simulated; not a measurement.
{"formula": "Sr3Au4Al4", "space_group": "I-43m", "property": "plasma frequency and Fermi velocity", "method": {"name": "r²SCAN", "program": "The DFT code and BoltzTraP2 26.3.1", "known_error": "In our tests on 28 metals, its plasma frequencies missed the measured ones by 13% in the median and were mostly too high, most of all in the magnets Fe and FeSn, at 1.7 and 2.6 times the measured."}, "notes": ["BoltzTraP2 interpolated the bands from 220 irreducible k-points. The sums over the Fermi surface are at 300 K, without spin–orbit coupling. The plasma frequency is Drude's, unscreened. All electrons are taken to have one mean free path λ, which isn't calculated. Correlations that make electrons heavier are left out."], "caution": "The crystal's structure or ground state is in some doubt; see the notes after the results.", "structure": {"cell": {"a": 8.019}, "sites": [["Sr", "6b", 0, 0.5, 0.5], ["Au", "8c", 0.1893, 0.1893, 0.1893], ["Al", "8c", 0.3702, 0.3702, 0.3702]], "relaxed_in": "r²SCAN", "starting_structure": "a calculated one from the Alexandria database"}, "values": {"plasma_frequency_eV": 3.17, "rms_fermi_velocity_1e5_m_per_s": 3.43, "resistivity_times_mean_free_path_1e-16_ohm_m2": 18.4}, "ground_state": {"method": "r²SCAN", "program": "dft", "energy_above_hull_meV_per_atom": 2, "magnetic_order": "none"}, "notes_on_the_results": {"notes": ["On their own k-mesh, these sums have 0.77 states per eV and atom at the Fermi level.", "The remaining notes are on the crystal's structure and ground state.", "Spin–orbit coupling takes the ground state's density of states at the Fermi level from 0.76 to 0.59 per eV per atom. So large a change may come from a sharp peak, and is then unreliable."]}, "run_times": {"this_property": ["r²SCAN single point with band energies, 2 runs (11 atoms, 6×6×6 k-mesh): 19 s (bands at 20 k-points) and 29 s (bands at 47 k-points) on 4 vCPUs (AMD EPYC).", "r²SCAN single point with band energies, 5 runs (11 atoms, 6×6×6 k-mesh): from 11 s (bands at 84 k-points) to 41 s (bands at 320 k-points) on 16 vCPUs (AMD EPYC), summing to 2.2 min.", "BoltzTraP2, band interpolation and Boltzmann transport, 4 runs (11 atoms): from 4 s (6 bands, 220 irreducible k-points) to 5 s (5 bands, 84 irreducible k-points) on 4 vCPUs (AMD EPYC), summing to 19 s.", "Together these used 40 vCPU-minutes."]}}